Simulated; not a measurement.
{"formula": "Zr2Ir2BiSb", "space_group": "Pm", "property": "refractive index and optical absorption", "method": {"name": "r²SCAN by independent particles, moved to HSE06's gap, without excitons, local fields, phonons or spin–orbit coupling", "program": "dft", "known_error": "In our tests on 54 crystals with direct gaps over 1.2 eV, it missed the refractive index measured below the gap by 3% on average, while Abbe numbers were about a quarter too high, and absorption near the edge was often only half the measured."}, "notes": ["The onsets share the error of HSE06's gap. In our tests on nine compounds of Pd, Pt or Ir without moments, none an oxide, fluoride or chloride, HSE06 missed the measured gap by 0.3 eV on average, either way.", "The remaining notes are on the crystal's structure and ground state.", "With spin–orbit coupling a gap in r²SCAN is usually too narrow, so it needn't be nearer the real one than the gap without."], "caution": "Some of these results are doubtful; see the notes after them.", "structure": {"cell": {"a": 11.061, "b": 4.513, "c": 11.07, "beta": 109.48}, "sites": [["Zr", "1a", 0, 0, 0], ["Zr", "1a", 0.2472, 0, 0.7512], ["Zr", "1a", 0.497, 0, 0.5024], ["Zr", "1a", 0.7495, 0, 0.2562], ["Zr", "1b", 0.1233, 0.5, 0.3802], ["Zr", "1b", 0.3745, 0.5, 0.1274], ["Zr", "1b", 0.6215, 0.5, 0.8755], ["Zr", "1b", 0.8744, 0.5, 0.6274], ["Ir", "1a", 0.0022, 0, 0.7517], ["Ir", "1a", 0.2463, 0, 0.5057], ["Ir", "1a", 0.5036, 0, 0.2573], ["Ir", "1a", 0.7481, 0, 0.0019], ["Ir", "1b", 0.1249, 0.5, 0.1222], ["Ir", "1b", 0.3694, 0.5, 0.8732], ["Ir", "1b", 0.6179, 0.5, 0.623], ["Ir", "1b", 0.8745, 0.5, 0.3838], ["Bi", "1a", 0.2486, 0, 0.2531], ["Bi", "1a", 0.4981, 0, 0.0027], ["Bi", "1a", 0.7482, 0, 0.7512], ["Bi", "1b", 0.8744, 0.5, 0.1286], ["Sb", "1a", 0.9984, 0, 0.5034], ["Sb", "1b", 0.1238, 0.5, 0.8761], ["Sb", "1b", 0.3721, 0.5, 0.627], ["Sb", "1b", 0.6237, 0.5, 0.3787]], "relaxed_in": "r²SCAN", "starting_structure": "a calculated one from the Open Quantum Materials Database"}, "values": {"refractive_index_at_long_wavelengths": 3.86, "electronic_permittivity": 14.9, "refractive_index_at_589_nm": 4.68, "refractive_index_at_589_nm_by_polarisation": {"at 8° from c": 4.67, "along b": 4.68, "nearly perpendicular to the bc plane": 4.69}, "birefringence_at_long_wavelengths": 0.002, "birefringence_at_589_nm": 0.023, "abbe_number": null, "onset_of_direct_absorption_at_1_per_μm_eV": 1.63, "onset_above_band_gap_eV": 0.05, "onset_of_direct_absorption_at_10_per_μm_eV": 2.33, "direct_absorption_at_589_nm_per_μm": 6.6, "efficiency_of_an_ideal_solar_cell_0.5_μm_thick_by_direct_absorption_percent": 28.6}, "ground_state": {"method": "r²SCAN", "program": "dft", "energy_above_hull_meV_per_atom": 1, "magnetic_order": "none"}, "notes_on_the_results": {"notes": ["Every transition is moved up by 0.37 eV, which makes the least direct gap 1.58 eV, as in HSE06. That is also its band gap.", "The transition across r²SCAN's least direct gap, at Γ, is allowed: its Kane energy 2|p|²/m is 5.62 eV, as a mean over polarisations. That is summed over the 3 transitions within about 0.03 eV of the lowest.", "The polarisations' onsets lie close together: their spread, from where one reaches 1 per μm to where all do, is 0.01 eV.", "Up to 9 eV, the mean ε₂, smoothed by 0.1 eV, has peaks of 34 at 3.5 eV and 21 at 4.9 eV.", "Light of 589 nm lies above the direct gap, so the index there is the real part of a complex one, which we haven't tested and which can change fast with the wavelength. The mean index rises by 0.7048 from 656 to 486 nm, for an Abbe number of 5.2, which doesn't count, since the crystal absorbs at or near those wavelengths.", "Sunlight (AM1.5G) offers 26.0 mA/cm² above the band gap of 1.58 eV, of which a film 500 nm thick on a mirror, with no reflection at its front, absorbs 24.2. With only the radiative loss of a perfect absorber with that gap, a film's efficiency would be 28.6%.", "Spin–orbit coupling, which is left out, narrows the least direct gap by 0.15 eV, and may move the onsets by as much. The absorption at 589 nm could then be much stronger.", "The remaining notes are on the crystal's structure and ground state.", "The ground state's band edges weren't searched for again with spin–orbit coupling, so its gap with that may be too wide.", "Spin–orbit coupling narrows the gap in r²SCAN little, if at all. In our tests on such compounds of Pb, Bi or Po, that gap was typically 20 to 30% narrower than HSE06's, which may itself be too wide."]}, "run_times": {"this_property": ["HSE06 single point with band energies (24 atoms, 48 k-points, bands at 5 k-points): 96 s on 32 vCPUs (AMD EPYC).", "r²SCAN single point with independent-particle optics (24 atoms, 36 k-points, 18-point k-mesh for the optics, 354 bands, k·p interpolation between the k-points): 6.6 min on 4 vCPUs (AMD EPYC).", "r²SCAN single point with independent-particle optics (24 atoms, 36 k-points, 1 k-point for the optics, 115 empty bands): 2.7 min on 4 vCPUs (AMD EPYC).", "Together these used 88 vCPU-minutes."]}}